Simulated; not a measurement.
{"formula": "BaCaCr2O8", "space_group": "P-3m1", "property": "band gap under pressure", "method": {"name": "r²SCAN, from cells of slightly less and more volume with the shape and atoms relaxed, at 0 K", "program": "dft", "known_error": "In our tests of r²SCAN on nine mostly stiff crystals without moments, the gap's dE/d ln V was on average 1.0 eV from the measured one and its dE/dP 7 meV per GPa, though a soft crystal's error per GPa can be many times that."}, "notes": ["The remaining notes are on the crystal's structure and ground state.", "In a chromate or an alkali metal's vanadate, the gap in r²SCAN can be too wide, as four were by 15 to 23% in our tests."], "caution": "Some of these results are doubtful; see the notes after them.", "values": {"gap_slope_with_pressure_meV_per_GPa": 4.9, "gap_slope_with_log_volume_eV": -0.27, "least_direct_gap_slope_with_log_volume_eV": -0.27, "hydrostatic_bulk_modulus_GPa": 55.0}, "structure": {"cell": {"a": 5.599, "c": 7.658}, "sites": [["Ba", "1a", 0, 0, 0], ["Ca", "1b", 0, 0, 0.5], ["Cr", "2d", "1/3", "2/3", 0.2224], ["O", "2d", "1/3", "2/3", 0.0106], ["O", "6i", 0.1728, 0.8272, 0.291]], "relaxed_in": "r²SCAN", "starting_structure": "a calculated one from the Alexandria database"}, "ground_state": {"method": "r²SCAN", "program": "dft", "energy_above_hull_meV_per_atom": 41, "band_gap_eV": 3.05, "magnetic_order": "none"}, "notes_on_the_results": {"notes": ["With 2% less and more volume (steps of 0.02 in ln V), and the shape and atoms relaxed, the pressure changes by +1.16 and −1.04 GPa, which is a bulk modulus of 55.0 GPa. Each 1% of volume changes a by 0.30% and c by 0.40%.", "The r²SCAN gap changes by +6 meV when squeezed and by −5 meV when stretched, so dE/d ln V is −0.27 eV and dE/dP is 4.9 meV per GPa.", "The gap stays direct, so the least direct gap has nearly the same slope.", "A slope of under 1 eV in the volume is within the method's error, so even its sign is unsure."]}, "run_times": {"this_property": ["r²SCAN relaxation in a fixed cell, 5 runs (12 atoms, 240 k-points): from 7 s (2 steps) to 11 s (5 steps) on 16 vCPUs (AMD EPYC), summing to 47 s.", "r²SCAN single point with band energies, 3 runs (12 atoms, 48 k-points): from 10 s (bands at 29 k-points) to 12 s (bands at 35 k-points) on 4 vCPUs (AMD EPYC), summing to 34 s.", "Together these used 15 vCPU-minutes."]}}